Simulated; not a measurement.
{"formula": "C5H6N2", "space_group": "P2_12_12_1", "property": "Bader charges", "method": {"name": "r²SCAN+rVV10, with Bader's analysis of the density", "program": "our DFT code", "known_error": "In our tests on over 100 crystals, our DFT code's and VASP's mean charges of an element differed by 0.01 e in the median, and by about 0.3 e at most, in perchlorates, where our DFT code's match a calculation with all the electrons."}, "notes": ["Sites are numbered by element in the order of the structure's list, and are given only where an element's atoms differ by 0.05 e or more.", "A Bader charge is not an oxidation state: in a salt it's usually smaller, and in an alloy it also counts how the atoms share the space.", "Our own script averages the atoms' charges, and gives any maximum of the density on a bond between two like atoms of a non-metal or metalloid to those atoms.", "The remaining notes are on the crystal's structure and ground state.", "In a crystal of molecules, the gap in r²SCAN+rVV10 was typically 35 to 45% narrower than by G₀W₀ in our tests."], "values": {"mean_charges_e": {"C": 0.29, "H": 0.2, "N": -1.32}, "charges_of_unlike_sites_e": {"C1": 0.51, "C2": -0.07, "C3": 0.52, "C4": 0.53, "C5": -0.04, "H1": 0.5, "H2": 0.06, "H3": 0.06, "H4": 0.06, "H5": 0.08, "H6": 0.43}, "mean_basin_volumes_Å3": {"C": 9.9, "H": 5.1, "N": 15.9}}, "structure": {"cell": {"a": 5.385, "b": 7.012, "c": 11.877}, "sites": [["C", "4a", 0.0238, 0.0422, 0.0309], ["C", "4a", 0.062, 0.6375, 0.372], ["C", "4a", 0.0777, 0.1301, 0.2255], ["C", "4a", 0.126, 0.0548, 0.6432], ["C", "4a", 0.2506, 0.9432, 0.0415], ["H", "4a", 0.0102, 0.5011, 0.639], ["H", "4a", 0.0474, 0.6326, 0.8478], ["H", "4a", 0.0111, 0.2044, 0.3], ["H", "4a", 0.173, 0.135, 0.4709], ["H", "4a", 0.2348, 0.7167, 0.3731], ["H", "4a", 0.2517, 0.6283, 0.5754], ["N", "4a", 0.1026, 0.5423, 0.5671], ["N", "4a", 0.2054, 0.9626, 0.7355]], "relaxed_in": "r²SCAN+rVV10", "starting_structure": "a measured one from the Crystallography Open Database"}, "ground_state": {"method": "r²SCAN+rVV10", "program": "our DFT code", "energy_above_hull_meV_per_atom": 154, "magnetic_order": "none"}, "notes_on_the_results": {"notes": ["The remaining notes are on the crystal's structure and ground state.", "Its volume ends 6% smaller than in the measured structure from which it began. The calculation leaves out thermal and zero-point expansion."]}, "run_times": {"this_property": ["Our DFT code, r²SCAN+rVV10 single point with Bader charges (52 atoms, 108 k-points): 30 s on 16 vCPUs (AMD EPYC)."]}}